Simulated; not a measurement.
{"formula": "NaFe3V3O12", "space_group": "P1", "property": "relaxed structure and formation energy", "method": {"name": "r²SCAN+U (U = 2.5 eV on Fe and 1 eV on V)", "program": "dft", "known_error": "On oxides and halides with a U in our tests, it missed measured formation enthalpies by 0.03 eV per atom and volumes by 1% on average. Its competing phases and elements may have used any of our builds. Put on one zero, their energies agreed within 0.13 meV per atom in nine of ten, but about one magnetic run in fifty ended in another state."}, "notes": ["DFT took every step of the relaxation. No distortion of lower symmetry was looked for, except any that an order of spins or orbitals brings, so the crystal may be unstable against one.", "The hull is built from a list of measured and predicted phases of these elements, in the same method. Most of those were relaxed by a learned potential and then loosely by DFT, which in a few left the potential's cell as it was.", "The energies of the metals with a U, and of O₂, F₂ and Cl₂, each have a shift that is fitted to measured formation enthalpies.", "A label such as Na1 counts that element's sites, in the structure's order.", "The formation energy is relative to bcc Na, Fe's fitted energy, V's fitted energy and O₂'s fitted energy.", "Our list of phases has no other structure of this formula, so none was compared.", "In our tests on oxides, the gap in r²SCAN with a U missed measured ones by 0.5 eV on average, and was about as often too wide as too narrow.", "r²SCAN+U can choose the wrong magnetic order, or give one to a crystal that really has none."], "caution": "Some of these results are doubtful; see the notes after them.", "structure": {"cell": {"a": 6.787, "b": 8.186, "c": 9.853, "alpha": 105.84, "beta": 104.81, "gamma": 101.88}, "sites": [["Na", "1a", -0.0124, -0.0035, -0.0015], ["Na", "1a", 0.4568, 0.9573, 0.9029], ["Fe", "1a", 0.1317, 0.5301, 0.8389], ["Fe", "1a", 0.2375, 0.2064, 0.6532], ["Fe", "1a", 0.4727, 0.2663, 0.4294], ["Fe", "1a", 0.5611, 0.6828, 0.4669], ["Fe", "1a", 0.7846, 0.743, 0.2422], ["Fe", "1a", 0.8919, 0.421, 0.0504], ["V", "1a", 0.1131, 0.7642, 0.5738], ["V", "1a", 0.2806, 0.8103, 0.1868], ["V", "1a", 0.3968, 0.3813, 0.115], ["V", "1a", 0.622, 0.5612, 0.7785], ["V", "1a", 0.7436, 0.1423, 0.7115], ["V", "1a", 0.9211, 0.1941, 0.3201], ["O", "1a", 0.0291, 0.6882, 0.1844], ["O", "1a", 0.0955, 0.6525, 0.6919], ["O", "1a", 0.1695, 0.2409, 0.4613], ["O", "1a", 0.1816, 0.4471, 0.0316], ["O", "1a", 0.2164, 0.9897, 0.685], ["O", "1a", 0.2571, 0.7883, 0.0089], ["O", "1a", 0.2806, 0.71, 0.4872], ["O", "1a", 0.3185, 0.0265, 0.2768], ["O", "1a", 0.3368, 0.1696, 0.0267], ["O", "1a", 0.3884, 0.4436, 0.7965], ["O", "1a", 0.4273, 0.4109, 0.3005], ["O", "1a", 0.5027, 0.7491, 0.2685], ["O", "1a", 0.5227, 0.1979, 0.6128], ["O", "1a", 0.5915, 0.5204, 0.5896], ["O", "1a", 0.6455, 0.4919, 0.1041], ["O", "1a", 0.6659, 0.7727, 0.8659], ["O", "1a", 0.7042, 0.9301, 0.6309], ["O", "1a", 0.7414, 0.2443, 0.4002], ["O", "1a", 0.7582, 0.1739, 0.8957], ["O", "1a", 0.839, 0.971, 0.2165], ["O", "1a", 0.8324, 0.4977, 0.8695], ["O", "1a", 0.8653, 0.7263, 0.4353], ["O", "1a", 0.9477, 0.3033, 0.2003], ["O", "1a", 0.9877, 0.2522, 0.7038]], "relaxed_in": "r²SCAN+U (U = 2.5 eV on Fe and 1 eV on V)", "before_relaxation": {"source": "a measured one from the Crystallography Open Database", "space_group": "P1", "cell": {"a": 6.757, "b": 8.155, "c": 9.816, "alpha": 106.05, "beta": 104.4, "gamma": 102.09}, "sites": [["Na", "1a", 0, 0, 0], ["Na", "1a", 0.4749, 0.9655, 0.915], ["Fe", "1a", 0.1301, 0.5272, 0.8406], ["Fe", "1a", 0.2373, 0.2056, 0.6509], ["Fe", "1a", 0.4672, 0.2695, 0.4299], ["Fe", "1a", 0.555, 0.6823, 0.4629], ["Fe", "1a", 0.7875, 0.748, 0.2425], ["Fe", "1a", 0.8914, 0.4247, 0.0526], ["V", "1a", 0.1079, 0.7584, 0.5725], ["V", "1a", 0.2841, 0.8088, 0.1832], ["V", "1a", 0.4003, 0.3889, 0.1156], ["V", "1a", 0.6234, 0.5638, 0.7776], ["V", "1a", 0.7423, 0.1433, 0.7097], ["V", "1a", 0.9199, 0.1956, 0.3202], ["O", "1a", 0.0369, 0.6944, 0.1845], ["O", "1a", 0.0831, 0.6373, 0.683], ["O", "1a", 0.167, 0.2313, 0.4606], ["O", "1a", 0.1836, 0.4437, 0.0274], ["O", "1a", 0.2054, 0.9819, 0.6885], ["O", "1a", 0.2708, 0.7838, 0.0061], ["O", "1a", 0.2853, 0.7079, 0.4939], ["O", "1a", 0.3218, 0.0279, 0.2702], ["O", "1a", 0.3458, 0.1742, 0.031], ["O", "1a", 0.3819, 0.4563, 0.7945], ["O", "1a", 0.4308, 0.4178, 0.3052], ["O", "1a", 0.5013, 0.745, 0.2747], ["O", "1a", 0.5179, 0.1974, 0.6154], ["O", "1a", 0.5954, 0.5293, 0.5911], ["O", "1a", 0.6458, 0.507, 0.1009], ["O", "1a", 0.6695, 0.7732, 0.867], ["O", "1a", 0.6973, 0.9294, 0.6283], ["O", "1a", 0.7483, 0.2524, 0.4102], ["O", "1a", 0.7609, 0.1771, 0.8972], ["O", "1a", 0.8261, 0.9687, 0.2165], ["O", "1a", 0.8414, 0.496, 0.866], ["O", "1a", 0.8535, 0.7112, 0.4358], ["O", "1a", 0.9444, 0.3021, 0.1977], ["O", "1a", 0.9907, 0.256, 0.7031]]}}, "values": {"formation_energy_eV_per_atom": -2.114, "energy_above_hull_meV_per_atom": 13, "band_gap_eV": 0.62, "gap_is_direct": false, "least_direct_gap_eV": 0.69, "density_g_per_cm3": 3.66, "volume_Å3_per_atom": 12.8, "magnetic_order": "ferrimagnetic", "kind_of_order_is_decided_in_this_method": false, "net_moment_μB_per_formula_unit": 0.0, "dimensions_of_bonding": 3, "is_polar": true, "nearest_neighbours_Å": {"V–O": 1.62, "Fe–O": 1.87, "Na–O": 2.26}, "neighbours": {"Na1": "7 O at 2.33 to 2.98 Å [3 more O at 3.47 to 3.55 Å]", "Na2": "6 O (5 at 2.26 to 2.46 and 1 at 2.93 Å) [distorted NaO₆ trigonal prism; 2 more O at 3.45 to 3.49 Å]", "Fe1 and Fe4": "6 O at 1.97 to 2.21 Å [FeO₆ octahedron, angles 75 to 109°]", "Fe2 and Fe5": "5 O at 1.87 to 2.08 Å [distorted FeO₅ trigonal bipyramid]", "Fe3 and Fe6": "6 O at 1.95 to 2.14 Å [FeO₆ octahedron, angles 77 to 105°]", "V1, V2, V3, V4, V5 and V6": "4 O at 1.62 to 1.79 Å [VO₄ tetrahedron, uneven bonds, angles 106 to 116°]", "O1, O3, O4, O10, O12, O13, O14, O15, O21 and O24": "1 V at 1.74 to 1.79 Å and 2 Fe at 1.94 to 2.16 Å", "O2, O8 and O23": "1 V at 1.68 to 1.69 Å, 1 Fe at 1.97 to 1.99 Å (V–O–Fe 156 to 169°) and 1 Na at 2.86 to 2.98 Å", "O5 and O20": "1 V at 1.72 to 1.75 Å, 1 Fe at 1.87 to 1.92 Å (V–O–Fe 136 to 140°) and 1 Na at 2.46 to 2.63 Å", "O6": "1 V at 1.67 Å, 1 Fe at 2.14 Å and 2 Na at 2.36 and 2.75 Å", "O7, O17 and O18": "1 V at 1.63 to 1.67 Å and 1 Fe at 1.95 to 2.06 Å (V–O–Fe 156 to 162°)", "O9 and O16": "1 V at 1.62 to 1.63 Å and 2 Na at 2.26 to 2.40 Å", "O11 and O22": "1 V at 1.73 to 1.78 Å and 2 Fe (1 at 1.89 to 1.97 and 1 at 2.14 to 2.21 Å)", "O19": "1 V at 1.74 Å, 1 Fe at 2.02 Å (V–O–Fe 119°) and 2 Na at 2.45 and 2.55 Å"}, "shortest_distances_of_other_pairs_Å": {"Fe–Fe": 3.07, "Fe–V": 3.17, "Na–V": 3.21, "Na–Na": 3.4, "Na–Fe": 3.52, "V–V": 3.62}, "lowest_mixture_of_other_formulas": [{"formula": "Na3Fe2V3O12", "space_group": "Ia-3d", "share_of_atoms": 0.351, "formation_energy_eV_per_atom": -2.235, "structure_is_by_analogy": true}, {"formula": "Fe2V4O13", "space_group": "P2_1/c", "share_of_atoms": 0.25, "formation_energy_eV_per_atom": -2.169, "structure_is_from": "the Materials Project"}, {"formula": "Fe2O3", "space_group": "R-3c", "share_of_atoms": 0.241, "formation_energy_eV_per_atom": -1.703, "structure_is_from": "the Materials Project"}, {"formula": "VO2", "space_group": "P2_1/c", "share_of_atoms": 0.158, "formation_energy_eV_per_atom": -2.465, "structure_is_from": "our own calculations"}], "energy_above_that_mixture_meV_per_atom": 13, "lower_form_from_a_second_start": {"space_group": "P1", "cell": {"a": 6.746, "b": 8.232, "c": 9.879, "alpha": 106.71, "beta": 105.08, "gamma": 102.59}, "sites": [["Na", "1a", -0.0148, 0.0156, 0.0194], ["Na", "1a", 0.4563, 0.9561, 0.9052], ["Fe", "1a", 0.1345, 0.5233, 0.8413], ["Fe", "1a", 0.2366, 0.1892, 0.6496], ["Fe", "1a", 0.4711, 0.2658, 0.4279], ["Fe", "1a", 0.5531, 0.6787, 0.4672], ["Fe", "1a", 0.7908, 0.7538, 0.2462], ["Fe", "1a", 0.8916, 0.4216, 0.0535], ["V", "1a", 0.1023, 0.7388, 0.5711], ["V", "1a", 0.2886, 0.8094, 0.1871], ["V", "1a", 0.3986, 0.3781, 0.1139], ["V", "1a", 0.6262, 0.5681, 0.7825], ["V", "1a", 0.7387, 0.1357, 0.708], ["V", "1a", 0.9252, 0.2045, 0.3224], ["O", "1a", 0.0418, 0.6896, 0.1842], ["O", "1a", 0.0863, 0.6317, 0.6941], ["O", "1a", 0.1769, 0.2487, 0.4573], ["O", "1a", 0.1836, 0.4427, 0.0257], ["O", "1a", 0.2142, 0.9617, 0.6771], ["O", "1a", 0.2785, 0.7665, 0.0043], ["O", "1a", 0.2711, 0.677, 0.4824], ["O", "1a", 0.3187, 0.028, 0.265], ["O", "1a", 0.3308, 0.1638, 0.0267], ["O", "1a", 0.3859, 0.4557, 0.7967], ["O", "1a", 0.4318, 0.4181, 0.303], ["O", "1a", 0.5001, 0.7565, 0.2899], ["O", "1a", 0.5305, 0.1932, 0.6062], ["O", "1a", 0.5942, 0.5288, 0.5934], ["O", "1a", 0.6422, 0.4846, 0.1001], ["O", "1a", 0.6771, 0.7806, 0.8703], ["O", "1a", 0.697, 0.9172, 0.626], ["O", "1a", 0.7482, 0.262, 0.4042], ["O", "1a", 0.7474, 0.176, 0.8918], ["O", "1a", 0.8308, 0.9814, 0.2166], ["O", "1a", 0.8438, 0.5055, 0.8707], ["O", "1a", 0.8488, 0.6985, 0.4399], ["O", "1a", 0.9542, 0.3065, 0.197], ["O", "1a", 0.9853, 0.254, 0.7106]]}}, "measured": ["Measured at an unlisted temperature: a = 6.757 Å, b = 8.155 Å, c = 9.816 Å, α = 106.05°, β = 104.40° and γ = 102.09° (Zeitschrift für Naturforschung B 50, 51, 1995; COD 2002735). The relaxed volume is 1.2% larger. In the measured cell, the relaxed fractional coordinates put every atom within 0.14 Å of its measured place.", "Measured: volume 12.64 Å³/atom (diffraction)."], "notes_on_the_results": {"notes": ["A second start reached a lower form with another magnetic state, so the kind of order isn't decided.", "Through its 7 O, Na1 shares edges with 2 Na, 1 Fe and 2 V, and corners with 3 Fe and 3 V. Through its 6 O, Na2 shares edges with 2 Na, 1 Fe and 1 V, and corners with 2 Fe and 4 V. Through its 5 to 6 O, each Fe shares edges with 0 to 1 Na and 2 Fe, and corners with 0 to 1 Na and 5 to 6 V. Through their 4 O, V1 and V6 each share an edge with 1 Na, and corners with 5 Fe. Through its 4 O, V2 shares an edge with 1 Na, and corners with 1 Na and 6 Fe. Through their 4 O, V3 to V5 each share corners with 2 Na and 6 Fe.", "Started from a learned potential's guess instead, DFT relaxes the crystal into another form, with space group P1 and 12.67 Å³ per atom, which is 9 meV per atom lower, and which the energy above the hull doesn't count. That form is antiferromagnetic, with moments of up to 3.97 μB within atomic spheres.", "Neighbours in that form: Na1 has 7 O (6 at 2.29 to 2.81 and 1 at 3.14 Å) and 1 V at 3.13 Å [2 more O at 3.45 to 3.55 Å]. Na2 has 6 O (5 at 2.25 to 2.43 and 1 at 2.98 Å) [distorted NaO₆ trigonal prism; 1 more O at 3.35 Å]. Fe1, Fe3, Fe4 and Fe6 have 6 O at 1.91 to 2.13 Å [FeO₆ octahedron, angles 77 to 103°]. Fe2 and Fe5 have 5 O at 1.95 to 2.13 Å [distorted FeO₅ trigonal bipyramid]. V1, V2, V3, V4, V5 and V6 have 4 O at 1.62 to 1.76 Å [VO₄ tetrahedron, angles 105 to 112°]. O1, O3, O4, O10, O11, O12, O13, O14, O15, O21, O22 and O24 have 1 V at 1.72 to 1.76 Å and 2 Fe at 1.99 to 2.13 Å. O2 and O8 have 1 V at 1.68 to 1.70 Å, 1 Fe at 1.91 to 1.98 Å (V–O–Fe 151 to 168°) and 1 Na at 2.81 to 2.98 Å. O5, O20 and O23 have 1 V at 1.71 Å, 1 Fe at 1.93 to 1.95 Å (V–O–Fe 138 to 161°) and 1 Na at 2.43 to 2.62 Å. O6 has 1 V at 1.72 Å, 1 Fe at 2.01 Å (V–O–Fe 123°) and 2 Na at 2.35 and 3.14 Å. O7, O17 and O18 have 1 V at 1.67 to 1.69 Å and 1 Fe at 1.94 to 1.97 Å (V–O–Fe 155 to 159°). O9 and O16 have 1 V at 1.62 to 1.63 Å and 2 Na at 2.25 to 2.36 Å. O19 has 1 V at 1.73 Å, 1 Fe at 2.02 Å (V–O–Fe 122°) and 2 Na at 2.42 and 2.59 Å. The shortest Fe–Fe distance is 3.14 Å, Fe–V 3.25 Å, Na–Na 3.33 Å, Na–Fe 3.47 Å and V–V 3.69 Å.", "The other values and the later notes are of the crystal, and not of that form.", "The relaxed crystal is itself among the listed phases, one from the Materials Project, and the Materials Project or the COD lists a sample in its space group.", "Occupations of the d shells' natural orbitals, out of 1 for each spin, with U = 2.5 eV on Fe and 1 eV on V: Fe1, majority 0.99 × 3, 0.98 × 2 and minority 0.93, 0.12, 0.09, 0.04 × 2; Fe2, majority 1.00, 0.99 × 3, 0.98 and minority 0.25, 0.20, 0.16, 0.11, 0.08; Fe3, majority 0.99 × 4, 0.98 and minority 0.25, 0.22, 0.10, 0.09 × 2; Fe4, majority 0.99 × 3, 0.98 × 2 and minority 0.90, 0.12, 0.10, 0.04 × 2. Other sites are left out.", "The electrons with a U may settle in several states, and this is the lowest that a search found in this cell.", "The band gap is indirect, from Γ to the zone-boundary point k = (0.5, −0.5, 0). Both edges of the gap belong to the spin of the positive moments. The least direct gap within one spin lies at the zone-boundary point k = (0.5, 0, −0.5). Here k is in the reciprocal axes of the conventional cell."]}, "run_times": {"relaxation_and_ground_state": ["The learned potential PET-OMat, first guess at the structure, which DFT may not use (38 atoms): 13 s on 4 vCPUs (Intel Xeon).", "r²SCAN+U single point, 134 runs: from 16 s (38 atoms, 12 k-points, spin-polarised, light settings) to 6.0 min (76 atoms, 48 k-points, spin-polarised) on 16 vCPUs, summing to 3.9 h.", "r²SCAN+U search for the lowest filling of the orbitals, 4 runs (spin-polarised, light settings): from 55 s to 14 min (both of those: 38 atoms, 8 k-points) on 16 vCPUs (AMD EPYC), summing to 26 min.", "r²SCAN+U relaxation, 7 runs (spin-polarised): from 87 s (76 atoms, 12 k-points, 5 steps) to 8.7 min (76 atoms, 24 k-points, 9 steps) on 16 vCPUs (AMD EPYC), summing to 26 min.", "r²SCAN+U single point with band energies, 2 runs (38 atoms, 96 k-points, spin-polarised): 2.3 min (bands at 37 k-points) and 5.0 min (bands at 156 k-points) on 16 vCPUs (AMD EPYC).", "Together these used 79 vCPU-hours."]}}